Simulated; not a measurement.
{"formula": "La2Mn2O3Se2", "space_group": "I4/mmm", "property": "altermagnetism and spin splitting", "method": {"name": "r²SCAN", "program": "dft", "known_error": "Its classing of a given order agreed with a second analysis for all 137 antiferromagnets in our tests, so it is as sure as the calculated order and structure."}, "notes": ["In the calculated order, spins are opposed in all of the Mn–Mn pairs at 2.91 Å and in none at 4.11 Å. The real crystal's pattern can be another.", "The remaining notes are on the crystal's structure and ground state.", "r²SCAN can choose the wrong magnetic order, or give one to a crystal that really has none."], "caution": "Some of these results are doubtful; see the notes after them.", "values": {"is_altermagnet": false, "largest_spin_moment_within_a_sphere_μB": 3.92, "best_other_order_less_best_altermagnet_meV_per_magnetic_atom": -0.3}, "measured": ["Measured: ordered moment 4.5 μB (tetragonal layered, for Mn, neutron powder diffraction).", "Measured: ordered moment 4.147 μB (for Mn, 6 K, neutron powder diffraction)."], "structure": {"cell": {"a": 4.11, "c": 19.157}, "sites": [["La", "4e", 0, 0, 0.1867], ["Mn", "4c", 0, 0.5, 0], ["O", "2a", 0, 0, 0], ["O", "4d", 0, 0.5, 0.25], ["Se", "4e", 0, 0, 0.4011]], "relaxed_in": "r²SCAN", "starting_structure": "a calculated one from the Materials Project"}, "ground_state": {"method": "r²SCAN", "program": "dft", "energy_above_hull_meV_per_atom": 0, "magnetic_order": "antiferromagnetic"}, "notes_on_the_results": {"notes": ["It isn't an altermagnet, since a translation takes one spin's atoms to the other's, which makes the two spins' bands the same at every k-point. Of the orders that were searched, the best altermagnet lies within 0.5 meV per Mn of it, which is too close to rank. That compares the best order of each sort on the structure and k-points of the search's rougher runs, and so leaves out what each gains by relaxing.", "The remaining notes are on the crystal's structure and ground state.", "Without a U, the gap in r²SCAN of a compound with moments on an open d shell can be several times too narrow."]}}